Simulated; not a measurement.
{"formula": "ScTi6Sn4", "space_group": "R-3m", "property": "a calculation that gave no result", "of": {"calculation": "magnetocrystalline anisotropy", "settings": {"functional": "r2SCAN", "self-consistent": false}}, "method": {"name": "magnetocrystalline anisotropy, for the crystal as relaxed in r²SCAN", "program": "dft"}, "notes": ["The remaining notes are on the crystal's structure and ground state.", "r²SCAN can give a metal moments that are too large, or that the real one lacks, and can choose the wrong order."], "caution": "The crystal's structure or ground state is in some doubt; see the notes after the results.", "structure": {"cell": {"a": 5.772, "c": 22.576}, "sites": [["Sc", "3a", 0, 0, 0], ["Ti", "18h", 0.1618, 0.8382, 0.4384], ["Sn", "6c", 0, 0, 0.1257], ["Sn", "6c", 0, 0, 0.3321]], "relaxed_in": "r²SCAN", "starting_structure": "a calculated one from the Open Quantum Materials Database"}, "ground_state": {"method": "r²SCAN", "program": "dft", "energy_above_hull_meV_per_atom": 0, "magnetic_order": "ferromagnetic", "kind_of_order_is_decided_in_this_method": false}, "notes_on_the_results": {"notes": ["The anisotropy is not settled, since the spins' response to spin–orbit coupling could not be solved.", "The remaining notes are on the crystal's structure and ground state.", "The magnetic order is undecided, since the lowest states are too close to rank with confidence."]}, "run_times": {"this_calculation": ["r²SCAN single point with force-theorem magnetic anisotropy, stopped by an error (11 atoms, 196 k-points, spin-polarised): 37 s on 16 vCPUs (AMD EPYC)."]}}